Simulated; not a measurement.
{"series": "The W adatom on W (bcc)", "what_changes": "the face", "about": "These values are gathered from the members' own records, and the series may have further members that aren't given here. A pair of members is compared in the methods that have both. The methods disagree on it if two put it in opposite orders, each by more than any stated margin, and it's otherwise too close to tell if one is within that margin. Signs are counted likewise. A percentage is null where the mean size is within the margin. Agreement between methods doesn't show that they're right.", "quantities": [{"quantity": "its migration barrier in the easiest direction, in eV", "methods_and_checks": ["Plane-wave DFT, on the structures of each member's meta-GGA, which began from a learned potential's search. PBEsol and RPBE are single points. A migration barrier is the highest saddle of the lowest route found on which the defect advances without end, over the lowest form that has the same atoms, which needn't lie on that route. The faces are bare and relaxed, and are ideal cuts unless a note says otherwise. A plane's energy here is the mean of an ideal cut's two sides, so a single face of another plane can be lower. This method missed its lab check. The main method differed from 11 measured barriers of a metal's own adatom, on faces of Al, Cu, Ir, Rh and W, by 22% on average (9 too high), and gave no value for 1 more. Our limit for passing is 20%. Vacancies, formation energies and compounds' faces are unchecked."], "members": [{"member": "(110)", "note": "Its cell has 126 sites.", "r²SCAN": 0.93, "PBEsol": 0.94, "RPBE": 0.89}, {"member": "(111)", "note": "Its cell has 135 sites.", "r²SCAN": 2.58, "PBEsol": 2.57, "RPBE": 2.38}, {"member": "(211)"}, {"member": "(310)", "note": "Its cell has 156 sites.", "r²SCAN": 2.09, "PBEsol": 2.1, "RPBE": 1.9}, {"member": "(321)"}]}, {"quantity": "its activation energy in the easiest direction, with its effective formation from the bulk at the exact composition, in eV", "methods_and_checks": ["Plane-wave DFT, on the structures of each member's meta-GGA, which began from a learned potential's search. PBEsol and RPBE are single points. A migration barrier is the highest saddle of the lowest route found on which the defect advances without end, over the lowest form that has the same atoms, which needn't lie on that route. The faces are bare and relaxed, and are ideal cuts unless a note says otherwise. A plane's energy here is the mean of an ideal cut's two sides, so a single face of another plane can be lower. This method missed its lab check. The main method differed from 11 measured barriers of a metal's own adatom, on faces of Al, Cu, Ir, Rh and W, by 22% on average (9 too high), and gave no value for 1 more. Our limit for passing is 20%. Vacancies, formation energies and compounds' faces are unchecked."], "members": [{"member": "(110)", "note": "Its cell has 126 sites.", "r²SCAN": 2.32, "PBEsol": 2.43, "RPBE": 2.12}, {"member": "(111)", "note": "Its cell has 135 sites.", "r²SCAN": 2.8, "PBEsol": 2.83, "RPBE": 2.59}, {"member": "(211)"}, {"member": "(310)", "note": "Its cell has 156 sites.", "r²SCAN": 2.38, "PBEsol": 2.39, "RPBE": 2.13}, {"member": "(321)"}]}]}